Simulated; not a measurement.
{"formula": "Y2MgZn3Ga4", "space_group": "P-4m2", "property": "plasma frequency and Fermi velocity", "method": {"name": "r²SCAN", "program": "The DFT code and BoltzTraP2 26.3.1", "known_error": "In our tests on 28 metals, its plasma frequencies missed the measured ones by 13% in the median and were mostly too high, most of all in the magnets Fe and FeSn, at 1.7 and 2.6 times the measured."}, "notes": ["BoltzTraP2 interpolated the bands from 1768 irreducible k-points. The sums over the Fermi surface are at 300 K, without spin–orbit coupling. The plasma frequency is Drude's, unscreened. All electrons are taken to have one mean free path λ, which isn't calculated. Correlations that make electrons heavier are left out."], "structure": {"cell": {"a": 4.114, "c": 11.012}, "sites": [["Y", "2g", 0, 0.5, 0.2596], ["Mg", "1a", 0, 0, 0], ["Zn", "1b", 0.5, 0.5, 0], ["Zn", "2g", 0, 0.5, 0.6359], ["Ga", "1c", 0.5, 0.5, 0.5], ["Ga", "1d", 0, 0, 0.5], ["Ga", "2g", 0, 0.5, 0.8525]], "relaxed_in": "r²SCAN", "starting_structure": "a calculated one from the Alexandria database"}, "values": {"plasma_frequency_eV": 4.33, "rms_fermi_velocity_1e5_m_per_s": 7.62, "resistivity_times_mean_free_path_1e-16_ohm_m2": 21.7, "lowest_plasma_frequency_eV": 3.09, "highest_plasma_frequency_eV": 4.84, "resistivity_times_mean_free_path_along_best_axis_1e-16_ohm_m2": 18.5, "resistivity_times_mean_free_path_along_worst_axis_1e-16_ohm_m2": 33.4}, "ground_state": {"method": "r²SCAN", "program": "dft", "energy_above_hull_meV_per_atom": 48, "magnetic_order": "none"}, "notes_on_the_results": {"notes": ["The plasma frequency is 4.84 eV in the ab plane and 3.09 along c, with a root mean square of 4.33. On their own k-mesh, these sums have 0.23 states per eV and atom at the Fermi level.", "The resistivity times λ is 18.5 × 10⁻¹⁶ Ω m² in the ab plane and 33.4 along c, with a harmonic mean of 21.7."]}, "run_times": {"this_property": ["r²SCAN single point with band energies (10 atoms, 256 k-points, bands at 50 k-points): 21 s on 4 vCPUs (AMD EPYC).", "r²SCAN single point with band energies, 8 runs (10 atoms, 256 k-points): from 10 s (bands at 115 k-points) to 53 s (bands at 1,768 k-points) on 16 vCPUs (AMD EPYC), summing to 3.0 min.", "BoltzTraP2, band interpolation and Boltzmann transport, 5 runs (10 atoms, 5 bands): from 6 s (50 irreducible k-points) to 25 s (1,768 irreducible k-points) on 4 vCPUs (Intel Xeon), summing to 53 s.", "Together these used 53 vCPU-minutes."]}}